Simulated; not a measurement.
{"formula": "Sc2Pt2In", "space_group": "Immm", "property": "relaxed structure and formation energy", "method": {"name": "r²SCAN", "program": "our DFT code", "known_error": "On alloys and other crystals with few anions or none in our tests, it missed measured formation enthalpies by 0.05 eV per atom and volumes by 1.5% on average. Its competing phases and elements may have used any of our builds. Put on one zero, their energies agreed within 0.13 meV per atom in nine of ten, but about one magnetic run in fifty ended in another state."}, "notes": ["The values with spin–orbit coupling rest on a further run, with no atom moved. All the others leave it out. In our tests on six compounds, our DFT code and VASP differed by 0.01 eV per atom on average in the coupling's effect on the formation energy.", "The hull is built from a list of measured and predicted phases of these elements, in the same method. Most of those were relaxed by a learned potential and then loosely by DFT, which in a few left the potential's cell as it was.", "In our tests the cohesive energies of 22 transition metals missed by 0.4 eV per atom on average, and a compound carries its elements' errors in proportion.", "The states at the Fermi level are averaged over about 0.1 eV.", "The formation energy is relative to hcp Sc (ferromagnetic in r²SCAN, unlike the real metal; the moments lower that metal by about 40 meV per Sc atom), fcc Pt and tetragonal In."], "caution": "Some of these results are doubtful; see the notes after them.", "structure": {"cell": {"a": 4.514, "b": 5.64, "c": 7.583}, "sites": [["Sc", "4i", 0, 0, 0.3012], ["Pt", "4g", 0, 0.2701, 0], ["In", "2b", 0, 0.5, 0.5]], "relaxed_in": "r²SCAN", "before_relaxation": {"source": "a guess, made by putting other elements into a known structure and scaling its cell", "space_group": "Immm", "cell": {"a": 4.245, "b": 5.478, "c": 8.468}, "sites": [["Sc", "4i", 0, 0, 0.2968], ["Pt", "4g", 0, 0.2679, 0], ["In", "2b", 0, 0.5, 0.5]]}}, "values": {"formation_energy_eV_per_atom": -1.067, "energy_above_hull_meV_per_atom": 77, "cohesive_energy_eV_per_atom": 5.43, "band_gap_eV": 0.0, "states_at_fermi_level_per_eV_per_atom": 0.46, "unenhanced_sommerfeld_coefficient_mJ_per_K2_per_mol_of_atoms": 1.07, "density_g_per_cm3": 10.23, "volume_Å3_per_atom": 19.3, "magnetic_order": "none", "formation_energy_with_spin_orbit_eV_per_atom": -1.053, "band_gap_with_spin_orbit_eV": 0.0, "states_at_fermi_level_with_spin_orbit_per_eV_per_atom": 0.46, "dimensions_of_bonding": 3, "is_polar": false, "nearest_neighbours_Å": {"Pt–Pt": 2.59, "Pt–In": 2.72, "Sc–Pt": 2.75}, "neighbours": {"Sc": "6 Pt (2 at 2.75 and 4 at 3.01 Å), 5 Sc (1 at 3.02 and 4 at 3.69 Å) and 4 In (2 at 3.20 and 2 at 3.21 Å)", "Pt": "2 Pt at 2.59 and 3.05 Å, 2 In at 2.72 Å and 6 Sc (2 at 2.75 and 4 at 3.01 Å)", "In": "4 Pt at 2.72 Å and 8 Sc (4 at 3.20 and 4 at 3.21 Å)"}, "lowest_mixture_of_other_formulas": [{"formula": "ScPtIn", "space_group": "P-62m", "share_of_atoms": 0.6, "formation_energy_eV_per_atom": -1.027, "structure_is_from": "the Materials Project"}, {"formula": "ScPt", "space_group": "Cmcm", "share_of_atoms": 0.4, "formation_energy_eV_per_atom": -1.32, "structure_is_from": "OQMD"}], "energy_above_that_mixture_meV_per_atom": 77}, "notes_on_the_results": {"notes": ["DFT reaches this structure both by itself and after a learned potential has taken the relaxation's first steps. No distortion of lower symmetry was looked for, except any that an order of spins or orbitals brings, so the crystal may be unstable against one.", "Another structure of this formula, one built by analogy with a form of Sc₂Ni₂In, in space group P4/mbm, lies 76 meV per atom below the crystal. That structure has a formation energy of −1.142 eV per atom and 19.1 Å³ per atom, and is listed with 10 atoms in its primitive cell. On its own mesh of k-points, that structure's gap is zero in r²SCAN.", "The ScPt in the mixture lies 15 meV per atom below a measured form, which is in space group Pm-3m (COD 1523662).", "No lower state came from starting with parallel or opposed spins."]}, "run_times": {"relaxation_and_ground_state": ["The learned potential PET-MAD, first guess at the structure, which DFT may not use (5 atoms): 18 s on 4 vCPUs (AMD EPYC).", "Our DFT code, r²SCAN single point, 10 runs: from 7 s (5 atoms, 384 k-points, light settings) to 24 s (10 atoms, 192 k-points, spin-polarised, light settings) on 4 vCPUs (Intel Xeon), summing to 2.5 min.", "Our DFT code, r²SCAN single point, 2 runs (10 atoms, 192 k-points, spin-polarised, light settings): 8 to 10 s each on 16 vCPUs (AMD EPYC).", "Our DFT code, r²SCAN relaxation, 3 runs (5 atoms): from 7 s (144 k-points, 2 steps) to 16 s (500 k-points, 5 steps) on 4 vCPUs (Intel Xeon), summing to 37 s.", "Our DFT code, r²SCAN single point with band energies (5 atoms, 576 k-points, bands at 348 k-points): 20 s on 4 vCPUs (Intel Xeon).", "Our DFT code, r²SCAN single point with density of states (5 atoms, 256 k-points, 2,048-point k-mesh for the density of states): 21 s on 4 vCPUs (Intel Xeon).", "Our DFT code, r²SCAN+SOC single point with density of states (5 atoms, 256 k-points, 2,048-point k-mesh for the density of states): 10 s on 16 vCPUs (AMD EPYC).", "Together these used 24 vCPU-minutes."]}}